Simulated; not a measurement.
{"material": "amorphous Ti₀.₇Ga₀.₃O₁.₈₅ on monolayer MoTe₂", "family": "amorphous insulators on monolayer channels", "design": {"channel": "MoTe2", "host": "Ti", "guest": "Ga", "share": 0.3, "nitrogen": 0}, "what": "one periodic stack of amorphous Ti₀.₇Ga₀.₃O₁.₈₅ and monolayer MoTe₂, with two interfaces", "formula": "Ga16Mo12Ti37H8O102Te24", "method": "A stack is periodic, with one perfect trigonal prismatic sheet of 12 formula units between the two faces of a film of the insulator. The film was melted and quenched alone by the learned potential PET-MAD, with every mass set to 25 u, and four hydrogens on each face, which extra anions balance (two H₂O in an oxide). Restraints kept it within 21 Å, the anions apart, and each hydrogen on an anion near its face. That potential, with D3's dispersion, laid the sheet on the film and set the stack's height. Then r²SCAN+rVV10 relaxed its atoms for up to about eight steps at Γ, and r²SCAN at one other k-point lined up the sheet and the film's middle by the potentials at their atoms. The insulator's edges are medians over 6 cells of the glass alone, which PET-MAD quenched and r²SCAN relaxed. They are from PBE0 with 1/ε∞ of exact exchange, in one snapshot of PET-MAD's zero-point and 300 K vibrations. The sheet is cut from the 2H crystal, as r²SCAN+rVV10 relaxes that. Its edges are the free sheet's in HSE06, each moved as spin–orbit coupling moves r²SCAN's. The code is our DFT code, but for the crystal, the spin–orbit shifts and the glass's ε∞, which are VASP's.", "check_against_measurements": {"summary": "This method failed its check, against 20 barriers for holes by photoemission on MoS₂ and WS₂ of one or more layers. A change of insulator was 1.31 eV off (root mean square), where 0.5 was allowed and predicting no change gives 1.28. The values were 1.0 eV off, and the worst, one each of TiO₂ and ZnO, 2.5 eV. Three changes of channel on silica were 0.95 eV off, against 0.57. Six conduction edges by internal photoemission were from 0.4 eV too low to 1.4 eV too high. These figures are from before hydrogen was tethered to the anions in the melt. The channel's gap, which the barrier for electrons subtracts, is unchecked, as are the density, the permittivity and the bonds.", "properties": {}}, "caveats": ["The barriers rest on the dipoles of the film's faces, which the potential and the assumed amount of hydrogen set, and the standard errors leave that out. The potential feels no long-range field, and nothing keeps a film unpolarised. So a stack's barriers are for the film's middle, between faces whose own can differ by 2 eV. An insulator that is grown on a sheet may meet it quite differently, and its screening of the sheet's gap isn't included.", "A stack has a gap if r²SCAN gives it over 0.3 eV at its one k-point. The others are averaged in, and the mean is unsound if they are the majority.", "By our own rule, a cell is partly crystallised if its cations' strongest Bragg peak is over half a perfect crystal's. Glassy ones have 0.15 to 0.4 of it, and some lie between.", "The hybrid's gaps of these glasses can miss those of real films by about 2 eV either way. Silica's is 9.9 eV against a measured 8.9 (Afanas'ev and Stesmans, 2000).", "The quick quench leaves defects in some films, such as molecules of water, or silicon with under four anions."], "this_stack": {"electron_barrier_ev": 0.698, "hole_barrier_ev": 2.949, "r2scan_gap_at_one_k_point_ev": 1.339}, "mean_of_all_stacks": {"electron_barrier_ev": 0.142, "hole_barrier_ev": 3.504, "percent_with_a_gap": 100.0}, "partly_crystallised": false, "strongest_bragg_peak_of_the_cations": 0.209, "closest_pair_across_without_hydrogen": {"atoms": "Te–O", "angstrom": 2.99}, "hydrogens_on_no_anion": 0, "oxygens_with_two_or_more_hydrogens": 2, "quench_ps": 15.0, "structure_from_learned_potential": {"lattice_angstrom": [[12.271, 0.0, 0.0], [-6.135, 10.627, 0.0], [0.0, 0.0, 23.939]], "sites_fractional": [["Mo", 0.2002, 0.6754, 0.0789], ["Te", 0.8649, 0.3402, 0.0042], ["Te", 0.8651, 0.3424, 0.1554], ["Mo", 0.3649, 0.0087, 0.0795], ["Te", 0.0321, 0.675, 0.0039], ["Te", 0.031, 0.6708, 0.152], ["Mo", 0.198, 0.1772, 0.08], ["Te", 0.8645, 0.8417, 0.0049], ["Te", 0.8666, 0.8431, 0.1556], ["Mo", 0.3656, 0.5084, 0.0803], ["Te", 0.0307, 0.1751, 0.0051], ["Te", 0.0316, 0.1758, 0.1553], ["Mo", 0.5327, 0.8445, 0.081], ["Te", 0.199, 0.5072, 0.0049], ["Te", 0.1996, 0.5092, 0.1545], ["Mo", 0.5313, 0.3425, 0.0799], ["Te", 0.1961, 0.0089, 0.0059], ["Te", 0.1989, 0.0106, 0.1538], ["Mo", 0.7011, 0.6757, 0.0812], ["Te", 0.3648, 0.3428, 0.0046], ["Te", 0.3651, 0.3422, 0.1557], ["Mo", 0.8647, 0.0088, 0.0803], ["Te", 0.5362, 0.6772, 0.0079], ["Te", 0.5319, 0.6764, 0.1552], ["Mo", 0.6991, 0.1758, 0.0802], ["Te", 0.3666, 0.8424, 0.0049], ["Te", 0.364, 0.8426, 0.1556], ["Mo", 0.8636, 0.5063, 0.0785], ["Te", 0.5321, 0.1759, 0.0049], ["Te", 0.5311, 0.1754, 0.1546], ["Mo", 0.0308, 0.8411, 0.0798], ["Te", 0.6974, 0.5088, 0.0046], ["Te", 0.699, 0.5067, 0.1548], ["Mo", 0.0313, 0.342, 0.0801], ["Te", 0.6985, 0.009, 0.005], ["Te", 0.6995, 0.0103, 0.1557], ["O", 0.0576, 0.8199, 0.7655], ["O", 0.1694, 0.4111, 0.4578], ["Ti", 0.405, 0.7058, 0.7174], ["O", 0.6796, 0.8944, 0.649], ["O", 0.1966, 0.3969, 0.5799], ["O", 0.7828, 0.7531, 0.363], ["Ga", 0.4026, 0.1679, 0.3902], ["Ti", 0.841, 0.9742, 0.6498], ["Ga", 0.2035, 0.8393, 0.7324], ["O", 0.2426, 0.938, 0.6706], ["Ga", 0.3163, 0.3521, 0.5955], ["Ti", 0.9288, 0.0761, 0.8063], ["O", 0.1508, 0.6205, 0.5932], ["O", 0.6189, 0.3635, 0.6408], ["O", 0.8972, 0.2907, 0.5476], ["Ti", 0.8804, 0.2246, 0.3503], ["Ga", 0.1816, 0.5099, 0.6275], ["O", 0.5382, 0.4773, 0.7661], ["O", 0.3042, 0.5686, 0.6784], ["O", 0.0221, 0.2155, 0.742], ["Ti", 0.8569, 0.3903, 0.7915], ["Ti", 0.2671, 0.3007, 0.3315], ["Ti", 0.6197, 0.0037, 0.6792], ["O", 0.39, 0.1453, 0.622], ["O", 0.4016, 0.7, 0.797], ["O", 0.1663, 0.1799, 0.2835], ["O", 0.4691, 0.4858, 0.6128], ["O", 0.6767, 0.4574, 0.3513], ["O", 0.002, 0.9539, 0.3282], ["O", 0.7664, 0.3872, 0.4579], ["O", 0.8134, 0.1195, 0.6735], ["O", 0.2197, 0.6989, 0.7411], ["O", 0.5886, 0.8284, 0.4146], ["O", 0.1546, 0.8185, 0.519], ["O", 0.026, 0.3676, 0.647], ["Ti", 0.7518, 0.5306, 0.4966], ["O", 0.6536, 0.7555, 0.8565], ["Ti", 0.6135, 0.4928, 0.604], ["O", 0.301, 0.4455, 0.2964], ["O", 0.5288, 0.1095, 0.8302], ["O", 0.047, 0.9777, 0.4713], ["Ti", 0.1226, 0.3507, 0.8031], ["Ti", 0.5082, 0.7918, 0.4866], ["Ti", 0.6438, 0.6244, 0.731], ["Ti", 0.0844, 0.2459, 0.4353], ["Ti", 0.3091, 0.7809, 0.3469], ["O", 0.6524, 0.0259, 0.7595], ["O", 0.7526, 0.6459, 0.562], ["O", 0.554, 0.6965, 0.7199], ["O", 0.5571, 0.1935, 0.5452], ["Ga", 0.1015, 0.182, 0.6853], ["O", 0.8834, 0.7014, 0.8645], ["O", 0.9195, 0.2694, 0.4293], ["O", 0.2361, 0.5969, 0.3759], ["O", 0.729, 0.091, 0.3687], ["Ti", 0.0468, 0.6932, 0.4347], ["O", 0.9233, 0.6539, 0.4884], ["O", 0.7089, 0.6061, 0.6658], ["Ti", 0.1323, 0.9122, 0.3318], ["Ti", 0.6528, 0.7212, 0.416], ["O", 0.3469, 0.6649, 0.495], ["O", 0.9552, 0.947, 0.8247], ["O", 0.4566, 0.9273, 0.3517], ["Ti", 0.947, 0.9169, 0.4136], ["O", 0.187, 0.4999, 0.8437], ["Ga", 0.0255, 0.2686, 0.5735], ["Ti", 0.505, 0.753, 0.8562], ["O", 0.829, 0.3444, 0.3339], ["Ti", 0.3793, 0.9362, 0.8532], ["O", 0.8027, 0.7289, 0.768], ["O", 0.1516, 0.0223, 0.5804], ["Ti", 0.181, 0.635, 0.8134], ["O", 0.4044, 0.2898, 0.8569], ["O", 0.4635, 0.8596, 0.6873], ["O", 0.0658, 0.2841, 0.3513], ["O", 0.5812, 0.895, 0.5449], ["O", 0.8867, 0.5488, 0.5898], ["Ga", 0.4697, 0.1082, 0.7603], ["O", 0.5653, 0.1764, 0.3819], ["O", 0.3586, 0.0847, 0.4621], ["Ti", 0.9183, 0.2796, 0.7017], ["O", 0.7837, 0.2514, 0.8341], ["O", 0.268, 0.3577, 0.7773], ["Ti", 0.5787, 0.03, 0.4007], ["Ga", 0.8117, 0.7961, 0.8413], ["Ga", 0.2816, 0.1142, 0.6799], ["O", 0.0443, 0.1814, 0.5115], ["O", 0.8827, 0.6109, 0.2794], ["Ti", 0.6693, 0.0776, 0.8279], ["Ga", 0.7676, 0.6205, 0.3231], ["Ga", 0.0265, 0.0308, 0.5403], ["O", 0.2732, 0.0474, 0.3486], ["O", 0.9762, 0.581, 0.3822], ["O", 0.804, 0.3239, 0.7223], ["O", 0.0506, 0.8343, 0.2536], ["O", 0.0051, 0.1326, 0.6212], ["Ti", 0.0115, 0.109, 0.3194], ["Ti", 0.2101, 0.9196, 0.5899], ["O", 0.6169, 0.0785, 0.6099], ["O", 0.1208, 0.0525, 0.7163], ["O", 0.3343, 0.9495, 0.7794], ["Ga", 0.3051, 0.9137, 0.4773], ["Ti", 0.044, 0.6476, 0.5545], ["O", 0.5242, 0.5836, 0.3753], ["O", 0.9548, 0.0752, 0.3972], ["O", 0.1964, 0.8059, 0.3126], ["Ti", 0.9089, 0.6414, 0.7822], ["O", 0.3282, 0.0192, 0.8985], ["O", 0.2177, 0.2418, 0.4055], ["O", 0.3841, 0.1939, 0.745], ["O", 0.4192, 0.3086, 0.3408], ["Ga", 0.7509, 0.7853, 0.5327], ["Ti", 0.9713, 0.8998, 0.7332], ["O", 0.9225, 0.6245, 0.705], ["O", 0.0648, 0.4942, 0.2782], ["O", 0.3291, 0.6949, 0.2847], ["Ti", 0.5536, 0.1993, 0.6267], ["Ti", 0.8879, 0.6668, 0.6385], ["O", 0.2524, 0.7701, 0.8599], ["O", 0.3983, 0.6306, 0.903], ["O", 0.8602, 0.9306, 0.5698], ["Ti", 0.3987, 0.3339, 0.7845], ["O", 0.4673, 0.9291, 0.4639], ["O", 0.2337, 0.7805, 0.4226], ["Ga", 0.5365, 0.4453, 0.39], ["O", 0.8768, 0.9828, 0.7326], ["O", 0.3714, 0.9535, 0.5552], ["Ti", 0.8176, 0.2704, 0.4841], ["O", 0.5264, 0.9162, 0.8685], ["O", 0.6806, 0.571, 0.4447], ["Ti", 0.2219, 0.5361, 0.3036], ["O", 0.7779, 0.4864, 0.7928], ["Ga", 0.7062, 0.3387, 0.3838], ["O", 0.0463, 0.8297, 0.3962], ["O", 0.5925, 0.7021, 0.4979], ["O", 0.6191, 0.5999, 0.2797], ["O", 0.9081, 0.846, 0.6646], ["O", 0.5997, 0.4161, 0.5344], ["O", 0.3362, 0.2708, 0.5367], ["O", 0.6751, 0.1166, 0.4773], ["O", 0.0766, 0.5773, 0.485], ["O", 0.05, 0.7712, 0.6095], ["O", 0.552, 0.1215, 0.6971], ["O", 0.01, 0.3954, 0.7679], ["O", 0.7941, 0.0348, 0.8466], ["O", 0.046, 0.2174, 0.8476], ["O", 0.2638, 0.2604, 0.662], ["O", 0.8081, 0.8329, 0.4597], ["O", 0.4927, 0.3155, 0.4384], ["Ti", 0.4515, 0.243, 0.5087], ["O", 0.8895, 0.1291, 0.2894], ["O", 0.0089, 0.5819, 0.8153], ["Ti", 0.2098, 0.5716, 0.4539], ["Ga", 0.9459, 0.5162, 0.3115], ["Ti", 0.5468, 0.0251, 0.538], ["H", 0.9775, 0.7452, 0.2633], ["H", 0.1135, 0.8129, 0.2422], ["H", 0.6325, 0.6707, 0.257], ["H", 0.5636, 0.5962, 0.3131], ["H", 0.401, 0.3343, 0.8895], ["H", 0.3152, 0.5731, 0.8865], ["H", 0.9606, 0.7496, 0.8851], ["H", 0.3597, 0.1075, 0.89]]}, "structure_after_r2scan": {"lattice_angstrom": [[12.271, 0.0, 0.0], [-6.135, 10.627, 0.0], [0.0, 0.0, 23.939]], "sites_fractional": [["Mo", 0.2209, 0.7076, 0.0753], ["Te", 0.8793, 0.3727, 0.9987], ["Te", 0.8778, 0.3746, 0.1529], ["Mo", 0.3729, 0.0361, 0.0759], ["Te", 0.0467, 0.7082, 0.0028], ["Te", 0.0459, 0.7037, 0.1447], ["Mo", 0.217, 0.2101, 0.0772], ["Te", 0.879, 0.8754, 0.9995], ["Te", 0.8802, 0.8758, 0.1531], ["Mo", 0.3756, 0.5369, 0.0764], ["Te", 0.0452, 0.2085, 0.0036], ["Te", 0.0447, 0.2086, 0.1502], ["Mo", 0.5474, 0.8834, 0.0775], ["Te", 0.2119, 0.539, 0.0003], ["Te", 0.214, 0.541, 0.1522], ["Mo", 0.5451, 0.3796, 0.0757], ["Te", 0.2103, 0.0438, 0.0011], ["Te", 0.2127, 0.0426, 0.1524], ["Mo", 0.7212, 0.7088, 0.0767], ["Te", 0.3785, 0.3756, 0.0001], ["Te", 0.3806, 0.3756, 0.1531], ["Mo", 0.8734, 0.0362, 0.0765], ["Te", 0.5508, 0.7125, 0.0059], ["Te", 0.5483, 0.7097, 0.1493], ["Mo", 0.7184, 0.2086, 0.0762], ["Te", 0.3813, 0.876, 0.0005], ["Te", 0.378, 0.8753, 0.153], ["Mo", 0.8718, 0.5323, 0.0744], ["Te", 0.5455, 0.2076, 0.003], ["Te", 0.5452, 0.2078, 0.1489], ["Mo", 0.045, 0.8807, 0.0761], ["Te", 0.7111, 0.5411, 0.999], ["Te", 0.7134, 0.5391, 0.1515], ["Mo", 0.0443, 0.3796, 0.0768], ["Te", 0.7127, 0.0422, 0.0001], ["Te", 0.7138, 0.0438, 0.1536], ["O", 0.0594, 0.8143, 0.7656], ["O", 0.1627, 0.4041, 0.4579], ["Ti", 0.4061, 0.6991, 0.7183], ["O", 0.6779, 0.8868, 0.6498], ["O", 0.1938, 0.3922, 0.5811], ["O", 0.7698, 0.7428, 0.3616], ["Ga", 0.3962, 0.1588, 0.392], ["Ti", 0.8392, 0.9654, 0.6507], ["Ga", 0.2056, 0.8352, 0.7325], ["O", 0.2454, 0.9341, 0.6702], ["Ga", 0.3135, 0.3469, 0.5958], ["Ti", 0.929, 0.0696, 0.8063], ["O", 0.1516, 0.6169, 0.5957], ["O", 0.6255, 0.3597, 0.6416], ["O", 0.8921, 0.2857, 0.5476], ["Ti", 0.8755, 0.2195, 0.3495], ["Ga", 0.1796, 0.5042, 0.6298], ["O", 0.5378, 0.4701, 0.7673], ["O", 0.3004, 0.5585, 0.6818], ["O", 0.0196, 0.2078, 0.7414], ["Ti", 0.8542, 0.382, 0.7927], ["Ti", 0.2591, 0.2929, 0.3331], ["Ti", 0.6188, 0.997, 0.6797], ["O", 0.3943, 0.1485, 0.6221], ["O", 0.4004, 0.6969, 0.7974], ["O", 0.1595, 0.1695, 0.2864], ["O", 0.467, 0.4771, 0.6149], ["O", 0.6668, 0.4489, 0.3518], ["O", 0.9965, 0.9452, 0.3337], ["O", 0.758, 0.3768, 0.4574], ["O", 0.8106, 0.1122, 0.6738], ["O", 0.2186, 0.6933, 0.7412], ["O", 0.5888, 0.8269, 0.4174], ["O", 0.1485, 0.8103, 0.5202], ["O", 0.021, 0.3614, 0.6469], ["Ti", 0.7448, 0.5184, 0.4963], ["O", 0.6536, 0.7495, 0.853], ["Ti", 0.6121, 0.4856, 0.6056], ["O", 0.2978, 0.4399, 0.2987], ["O", 0.5294, 0.1033, 0.8303], ["O", 0.0481, 0.9767, 0.4743], ["Ti", 0.1217, 0.3432, 0.8022], ["Ti", 0.507, 0.785, 0.4883], ["Ti", 0.6451, 0.6188, 0.7336], ["Ti", 0.0779, 0.2375, 0.4364], ["Ti", 0.3015, 0.7715, 0.348], ["O", 0.6518, 0.0192, 0.7599], ["O", 0.7489, 0.6344, 0.5633], ["O", 0.5555, 0.6915, 0.7218], ["O", 0.5583, 0.1879, 0.5452], ["Ga", 0.0987, 0.1736, 0.6852], ["O", 0.8865, 0.6974, 0.8651], ["O", 0.9137, 0.2626, 0.4294], ["O", 0.232, 0.5907, 0.3756], ["O", 0.7239, 0.0879, 0.3686], ["Ti", 0.0411, 0.6836, 0.4369], ["O", 0.9172, 0.6401, 0.4915], ["O", 0.7069, 0.599, 0.668], ["Ti", 0.1259, 0.9017, 0.3336], ["Ti", 0.6483, 0.7132, 0.4163], ["O", 0.3449, 0.6568, 0.4944], ["O", 0.9576, 0.9417, 0.8243], ["O", 0.4495, 0.9178, 0.3544], ["Ti", 0.9478, 0.9127, 0.4171], ["O", 0.1892, 0.4941, 0.8407], ["Ga", 0.0209, 0.2649, 0.5746], ["Ti", 0.5058, 0.747, 0.8567], ["O", 0.8231, 0.3391, 0.3342], ["Ti", 0.38, 0.9333, 0.8548], ["O", 0.8045, 0.7231, 0.7701], ["O", 0.1494, 0.0168, 0.5831], ["Ti", 0.1854, 0.6328, 0.8139], ["O", 0.4005, 0.2778, 0.8566], ["O", 0.462, 0.8519, 0.6877], ["O", 0.0607, 0.2742, 0.353], ["O", 0.5752, 0.8874, 0.5471], ["O", 0.8872, 0.5401, 0.5943], ["Ga", 0.469, 0.1025, 0.7608], ["O", 0.5587, 0.167, 0.3838], ["O", 0.3531, 0.0764, 0.4638], ["Ti", 0.9143, 0.2726, 0.7023], ["O", 0.782, 0.2436, 0.8354], ["O", 0.2649, 0.3459, 0.7752], ["Ti", 0.574, 0.0202, 0.402], ["Ga", 0.8144, 0.7923, 0.8436], ["Ga", 0.2807, 0.109, 0.6789], ["O", 0.0376, 0.176, 0.5132], ["O", 0.8803, 0.6087, 0.2821], ["Ti", 0.6678, 0.0691, 0.829], ["Ga", 0.7564, 0.6108, 0.3218], ["Ga", 0.0248, 0.0285, 0.5434], ["O", 0.2685, 0.0345, 0.3506], ["O", 0.9735, 0.5708, 0.3847], ["O", 0.7989, 0.3151, 0.7236], ["O", 0.0452, 0.8376, 0.2548], ["O", 0.0014, 0.1247, 0.621], ["Ti", 0.0047, 0.0997, 0.3221], ["Ti", 0.2043, 0.9102, 0.5905], ["O", 0.6136, 0.0707, 0.6106], ["O", 0.1195, 0.0448, 0.7156], ["O", 0.3368, 0.9426, 0.7795], ["Ga", 0.2995, 0.905, 0.4784], ["Ti", 0.0404, 0.6384, 0.557], ["O", 0.5138, 0.5746, 0.3815], ["O", 0.9483, 0.068, 0.4001], ["O", 0.1804, 0.7881, 0.316], ["Ti", 0.9113, 0.6354, 0.7855], ["O", 0.3244, 0.0202, 0.8941], ["O", 0.2115, 0.233, 0.4074], ["O", 0.3833, 0.1877, 0.7444], ["O", 0.4107, 0.2977, 0.3435], ["Ga", 0.7507, 0.7748, 0.5335], ["Ti", 0.9709, 0.8923, 0.7346], ["O", 0.9222, 0.6163, 0.7077], ["O", 0.0598, 0.4858, 0.281], ["O", 0.3263, 0.6927, 0.2853], ["Ti", 0.5557, 0.195, 0.6273], ["Ti", 0.8857, 0.6574, 0.6419], ["O", 0.2534, 0.7659, 0.8606], ["O", 0.4014, 0.6164, 0.9005], ["O", 0.8579, 0.92, 0.571], ["Ti", 0.3974, 0.3257, 0.7846], ["O", 0.4617, 0.9218, 0.4658], ["O", 0.228, 0.77, 0.425], ["Ga", 0.5271, 0.4358, 0.3915], ["O", 0.8762, 0.9757, 0.7328], ["O", 0.3665, 0.9484, 0.5565], ["Ti", 0.8117, 0.2617, 0.4839], ["O", 0.5268, 0.9102, 0.8689], ["O", 0.6775, 0.5635, 0.4452], ["Ti", 0.2196, 0.5324, 0.3025], ["O", 0.7781, 0.4805, 0.7947], ["Ga", 0.6982, 0.3302, 0.3828], ["O", 0.0401, 0.8201, 0.3996], ["O", 0.5917, 0.6963, 0.4999], ["O", 0.6049, 0.5866, 0.2781], ["O", 0.9045, 0.836, 0.6664], ["O", 0.5938, 0.4072, 0.5358], ["O", 0.3303, 0.265, 0.5366], ["O", 0.6722, 0.105, 0.478], ["O", 0.0754, 0.5707, 0.488], ["O", 0.0463, 0.764, 0.6109], ["O", 0.5509, 0.1148, 0.6975], ["O", 0.0046, 0.3846, 0.7681], ["O", 0.7934, 0.026, 0.8459], ["O", 0.0455, 0.212, 0.8472], ["O", 0.26, 0.2528, 0.6613], ["O", 0.8077, 0.8188, 0.4606], ["O", 0.4877, 0.3075, 0.4408], ["Ti", 0.4463, 0.2347, 0.5108], ["O", 0.8848, 0.1223, 0.2908], ["O", 0.0108, 0.5746, 0.8159], ["Ti", 0.2064, 0.5653, 0.4541], ["Ga", 0.9422, 0.5125, 0.3125], ["Ti", 0.5423, 0.0184, 0.5384], ["H", 0.9757, 0.7471, 0.2633], ["H", 0.105, 0.8211, 0.2352], ["H", 0.6136, 0.6485, 0.2503], ["H", 0.5458, 0.5847, 0.3072], ["H", 0.4094, 0.325, 0.8904], ["H", 0.3181, 0.5618, 0.8834], ["H", 0.9556, 0.7329, 0.8914], ["H", 0.3519, 0.1076, 0.8841]]}, "definitions": "The barrier for holes is the channel's valence edge less the insulator's, and that for electrons is the insulator's conduction edge less the channel's. By our own rule, the glass's valence edge passes over one filled level for every 20 anions, which in oxides usually puts it 0.2 to 0.7 eV under the highest, and with nitrogen can put it further. Its conduction edge passes over up to as many empty levels that are spread over fewer than ten atoms.", "run_times": ["r²SCAN and HSE06 on the channel in our DFT code, 2 runs (3 to 12 atoms): 17 to 235 s each on 16 vCPUs (AMD EPYC, Intel Xeon).", "melt, quench and vibrations of the glass with PET-MAD, 6 runs (114 atoms): 1,503 to 3,183 s each on 4 vCPUs (AMD EPYC, Intel Xeon).", "r²SCAN relaxation of the glass in our DFT code, 6 runs (114 atoms): 190 to 636 s each on 16 vCPUs (AMD EPYC).", "levels of the glass in our DFT code, once with HSE06 and twice with dielectric-dependent PBE0, 6 runs (114 atoms): 344 to 808 s each on 16 vCPUs (AMD EPYC).", "melt and quench of the film with PET-MAD, 16 runs (163 atoms): 2,691 to 2,985 s each on 4 vCPUs (AMD EPYC).", "relaxation of the sheet on the film with PET-MAD and D3, 16 runs (199 atoms): 531 to 1,310 s each on 4 vCPUs (AMD EPYC, Intel Xeon).", "r²SCAN+rVV10 relaxation of the stack in our DFT code, 16 runs (199 atoms): 141 to 781 s each on 16 vCPUs (AMD EPYC, Intel Xeon)."]}